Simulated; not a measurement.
{"formula": "Sr2Ag2RuO6", "space_group": "C2/m", "property": "plasma frequency and Fermi velocity", "method": {"name": "r²SCAN", "program": "The DFT code and BoltzTraP2 26.3.1", "known_error": "In our tests on 28 metals, its plasma frequencies missed the measured ones by 13% in the median and were mostly too high, most of all in the magnets Fe and FeSn, at 1.7 and 2.6 times the measured."}, "notes": ["BoltzTraP2 interpolated the bands from 787 irreducible k-points. The sums over the Fermi surface are at 300 K, without spin–orbit coupling. The plasma frequency is Drude's, unscreened. All electrons are taken to have one mean free path λ, which isn't calculated. Correlations that make electrons heavier are left out.", "These are the figures of the magnetic order that is given, and can change much with that order.", "The remaining notes are on the crystal's structure and ground state.", "Without a U, r²SCAN can turn an insulating oxide or halide with moments into a metal.", "r²SCAN can give a metal moments that are too large, or that the real one lacks, and can choose the wrong order."], "caution": "The crystal's structure or ground state is in some doubt; see the notes after the results.", "structure": {"cell": {"a": 6.029, "b": 10.574, "c": 6.229, "beta": 96.87}, "sites": [["Ag", "4g", 0, 0.1362, 0], ["Sr", "4h", 0, 0.3346, 0.5], ["Ru", "2c", 0, 0, 0.5], ["O", "4i", 0.2796, 0, 0.663], ["O", "8j", 0.11, 0.1366, 0.324]], "relaxed_in": "r²SCAN", "starting_structure": "a calculated one from the Alexandria database"}, "values": {"plasma_frequency_eV": 0.84, "rms_fermi_velocity_1e5_m_per_s": 1.03, "resistivity_times_mean_free_path_1e-16_ohm_m2": 82.3, "lowest_plasma_frequency_eV": 0.74, "highest_plasma_frequency_eV": 0.94, "resistivity_times_mean_free_path_along_best_axis_1e-16_ohm_m2": 65.7, "resistivity_times_mean_free_path_along_worst_axis_1e-16_ohm_m2": 110, "spin_polarisation_of_current_percent": 100}, "ground_state": {"method": "r²SCAN", "program": "dft", "energy_above_hull_meV_per_atom": 146, "magnetic_order": "ferromagnetic", "kind_of_order_is_decided_in_this_method": false}, "notes_on_the_results": {"notes": ["The plasma frequency is 0.94 eV along b, 0.83 at 15° from the normal to the bc plane and 0.74 at 15° from c, with a root mean square of 0.84.", "The resistivity times λ is 65.7 × 10⁻¹⁶ Ω m² along b, 82.2 at 2° from the normal to the bc plane and 110 at 2° from c, with a harmonic mean of 82.3.", "The mean plasma frequency is 0.84 eV for the majority spin and 0.02 eV for the minority spin, which add in squares. In these sums the two spins have 0.45 and 0.00 states per eV and atom. With one relaxation time, the current's spin polarisation is 100%, in favour of the majority spin.", "The remaining notes are on the crystal's structure and ground state.", "The magnetic order is undecided, since the lowest states are too close to rank with confidence.", "The ground state leaves out spin–orbit coupling, which is strong on Ru, and can change or remove the moments, and with them the order and any gap."]}, "run_times": {"this_property": ["r²SCAN single point with band energies, 6 runs (11 atoms, 8×8×8 k-mesh, spin-polarised): from 32 s to 45 s (both of those: bands at 320 k-points) on 16 vCPUs (AMD EPYC), summing to 4.0 min.", "BoltzTraP2, band interpolation and Boltzmann transport, 3 runs (11 atoms, 5 bands): from 3 s (129 irreducible k-points) to 4 s (787 irreducible k-points) on 4 vCPUs (AMD EPYC), summing to 10 s.", "Together these used 64 vCPU-minutes."]}}